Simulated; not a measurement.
{"formula": "LaGaIrO6", "space_group": "P-31c", "property": "a calculation that gave no result", "of": {"calculation": "magnetocrystalline anisotropy", "settings": {"functional": "r2SCAN", "self-consistent": false}}, "method": {"name": "magnetocrystalline anisotropy, for the crystal as relaxed in r²SCAN", "program": "dft"}, "notes": ["The remaining notes are on the crystal's structure and ground state.", "The magnetic orders were compared without spin–orbit coupling, which is strong on Ir, and can change which is lowest.", "r²SCAN can choose the wrong magnetic order, or give one to a crystal that really has none."], "caution": "The crystal's structure or ground state is in some doubt; see the notes after the results.", "structure": {"cell": {"a": 5.153, "c": 10.382}, "sites": [["La", "2b", 0, 0, 0], ["Ga", "2c", "1/3", "2/3", 0.25], ["Ir", "2d", "2/3", "1/3", 0.25], ["O", "12i", 0.0078, 0.3747, 0.6465]], "relaxed_in": "r²SCAN", "starting_structure": "a calculated one from the Alexandria database"}, "ground_state": {"method": "r²SCAN", "program": "dft", "energy_above_hull_meV_per_atom": 11, "magnetic_order": "antiferromagnetic", "kind_of_order_is_decided_in_this_method": false}, "notes_on_the_results": {"notes": ["The anisotropy is not settled, since second variation couldn't be solved, and self-consistent runs alone aren't made for an order of so low a symmetry. The finest k-mesh has 45 points, with a smearing of 0.05 eV.", "The remaining notes are on the crystal's structure and ground state.", "The magnetic order is undecided, since the states that were compared may fill their orbitals differently.", "Without a U, the gap in r²SCAN of a compound with moments on an open d shell can be several times too narrow."]}, "run_times": {"this_calculation": ["r²SCAN single point with force-theorem magnetic anisotropy, stopped by an error (36 atoms, 45 k-points, spin-polarised): 79 s on 16 vCPUs (AMD EPYC).", "r²SCAN single point (36 atoms, 45 k-points, spin-polarised): 32 s on 16 vCPUs (AMD EPYC).", "pymatgen, Ewald sums of magnetic dipoles: 1 s on 4 vCPUs (AMD EPYC).", "Together these used 30 vCPU-minutes."]}}